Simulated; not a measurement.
{"formula": "Sr2ScO3F", "space_group": "P4/nmm", "property": "band gap", "method": {"name": "HSE06, without phonons or spin–orbit coupling, but for the values that name the coupling", "program": "dft"}, "structure": {"origin_choice": 2, "cell": {"a": 4.044, "c": 12.876}, "sites": [["Sr", "2c", 0.25, 0.25, 0.104], ["Sr", "2c", 0.25, 0.25, 0.378], ["Sc", "2c", 0.25, 0.25, 0.7626], ["O", "2c", 0.25, 0.25, 0.9175], ["O", "4f", 0.75, 0.25, 0.2613], ["F", "2c", 0.25, 0.25, 0.5691]], "relaxed_in": "r²SCAN", "starting_structure": "a calculated one, made by putting other elements into a structure from the Materials Project or the Crystallography Open Database and relaxing it with the learned potential PET-OMat"}, "values": {"band_gap_eV": 5.22, "gap_type": "indirect", "valence_top_at": "M", "conduction_bottom_at": "Γ", "least_direct_gap_eV": 5.5, "least_direct_gap_at": "Γ", "band_gap_with_spin_orbit_eV": 5.22}, "measured": ["Measured on Sr2ScO3F (K2MgF4-type layered perovskite, I4/mmm): band gap 5.38 eV (powder, diffuse reflectance spectroscopy)."], "ground_state": {"method": "r²SCAN", "program": "dft", "energy_above_hull_meV_per_atom": 18, "band_gap_eV": 4.29, "magnetic_order": "none"}, "notes_on_the_results": {"notes": ["Spin–orbit coupling doesn't change the gap in r²SCAN on this structure, and so is taken not to change HSE06's."], "on_the_method": {"known_error": "In our tests on crystals other than halides to which it gave 4 to 6 eV, HSE06 missed 14 measured band gaps by 0.4 eV on average, nearly always too narrow, and 28 edges of absorption by as much, either way."}}, "run_times": {"this_property": ["HSE06 single point with band energies (14 atoms, 36 k-points, bands at 2 k-points): 21 s on 16 vCPUs (AMD EPYC).", "r²SCAN+SOC single point with band energies (14 atoms, 50 k-points, with a search for the band edges over many further k-points): 13 s on 16 vCPUs (AMD EPYC).", "Together these used 9.1 vCPU-minutes.", "Of these, the runs added for a study of the band edges with spin–orbit coupling (methods run: r²SCAN+SOC) used 3.5 vCPU-minutes.", "A calculation may also rest on runs that weren't added for it."]}}